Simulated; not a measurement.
{"formula": "SrSc(PO4)2", "space_group": "C2/m", "property": "magnetic ground state among collinear orders", "method": {"name": "r²SCAN", "program": "dft", "known_error": "On oxides and halides that come out as metals without a U in our tests, it told rightly whether a magnet has a net moment or is an antiferromagnet in 25 of 44, and gave moments to 32 of 38 that have no magnetic order. Its competing phases and elements may have used any of our builds. Put on one zero, their energies agreed within 0.13 meV per atom in nine of ten, but about one magnetic run in fifty ended in another state."}, "notes": ["The moments are spins alone, and a site's is that within a sphere whose radius is about 0.4 of its atom's shortest bond.", "A label such as O1 counts that element's sites, in the structure's order.", "r²SCAN can give a metal moments that are too large, or that the real one lacks, and can choose the wrong order."], "caution": "Some of these results are doubtful; see the notes after them.", "structure": {"cell": {"a": 8.433, "b": 5.341, "c": 7.395, "beta": 90.85}, "sites": [["Sr", "2a", 0, 0, 0], ["Sc", "2c", 0, 0, 0.5], ["P", "4i", 0.3592, 0, 0.7286], ["O", "4i", 0.2303, 0, 0.5834], ["O", "4i", 0.2957, 0, 0.923], ["O", "8j", 0.0376, 0.2634, 0.2906]], "relaxed_in": "r²SCAN", "starting_structure": "a calculated one from the Alexandria database"}, "values": {"magnetic_order": "ferromagnetic", "kind_of_order_is_decided_in_this_method": true, "net_moment_μB_per_formula_unit": 1.0, "magnetisation_T": 0.07, "site_moments_μB": {"O1": 0.05, "O2": 0.19, "O3": 0.08}, "spin_polarisation_at_fermi_level_percent": -94, "whole_band_gap_of_the_insulating_spin_eV": 5.45, "list_of_orders": [{"order": "parallel spins", "energy_meV_per_magnetic_atom": 0}, {"order": "spins opposed in none of the O2–O2 pairs at 3.01 Å, none at 3.61 Å and all at 6.84 Å", "energy_meV_per_magnetic_atom": 5.2}, {"order": "spins opposed in none of the O2–O2 pairs at 3.01 Å, all at 3.61 Å and all at 6.84 Å", "energy_meV_per_magnetic_atom": 6.6}, {"order": "spins opposed in none of the O2–O2 pairs at 3.01 Å, all at 3.61 Å and none at 6.84 Å", "energy_meV_per_magnetic_atom": 9.2}]}, "ground_state": {"method": "r²SCAN", "program": "dft", "energy_above_hull_meV_per_atom": 118}, "notes_on_the_results": {"notes": ["By their coarse meshes of k-points, the list's energies can be several meV off.", "The polarisation is averaged over about 0.1 eV, and is negative since it favours the minority spin.", "This is the lowest state found from 14 collinear starts. The list's distances and energies, per magnetic atom, are from rougher runs with fewer k-points, on the structure relaxed from parallel spins. With the full k-points, and relaxed only where that promised a gain, the best other state lies 4.8 meV per magnetic atom higher. The list leaves out further states, from +14.0 up. The atoms that count as magnetic here are 1/4 of the O.", "The ground state's Fermi level lies about 0.4 eV below a gap of about 5.0 eV, with 1 hole between them for every 12 atoms. It is a half-metal, with its gap in the majority spin. The polarisation's average reaches an edge of that gap, so the polarisation isn't a half-metal's 100% in the other spin, and the crystal may only be near one. The crystal's carriers and moments are those of holes in its anions' p bands. A functional without exact exchange spreads such holes too far, and so can a hybrid on the same symmetric structure. A real crystal would probably trap them, on single anions or in bonds between two, and not be a magnetic metal."]}}